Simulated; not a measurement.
{"material": "amorphous Al₂Zr₂O₇ on monolayer WSe₂", "family": "amorphous insulators on monolayer channels", "design": {"channel": "WSe2", "host": "Al", "guest": "Zr", "share": 0.5, "nitrogen": 0}, "what": "one periodic stack of amorphous Al₂Zr₂O₇ and monolayer WSe₂, with two interfaces", "formula": "Al24W12Zr24H8O88Se24", "method": "A stack is periodic, with one perfect trigonal prismatic sheet of 12 formula units between the two faces of a film of the insulator. The film was melted and quenched alone by the learned potential PET-MAD, with every mass set to 25 u, and four hydrogens on each face, which extra anions balance (two H₂O in an oxide). Restraints kept it within 21 Å, the anions apart, and each hydrogen on an anion near its face. That potential, with D3's dispersion, laid the sheet on the film and set the stack's height. Then r²SCAN+rVV10 relaxed its atoms for up to about eight steps at Γ, and r²SCAN at one other k-point lined up the sheet and the film's middle by the potentials at their atoms. The insulator's edges are medians over 6 cells of the glass alone, which PET-MAD quenched and r²SCAN relaxed. They are from PBE0 with 1/ε∞ of exact exchange, in one snapshot of PET-MAD's zero-point and 300 K vibrations. The sheet is cut from the 2H crystal, as r²SCAN+rVV10 relaxes that. Its edges are the free sheet's in HSE06, each moved as spin–orbit coupling moves r²SCAN's. The code is our DFT code, but for the crystal, the spin–orbit shifts and the glass's ε∞, which are VASP's.", "check_against_measurements": {"summary": "This method failed its check, against 20 barriers for holes by photoemission on MoS₂ and WS₂ of one or more layers. A change of insulator was 1.31 eV off (root mean square), where 0.5 was allowed and predicting no change gives 1.28. The values were 1.0 eV off, and the worst, one each of TiO₂ and ZnO, 2.5 eV. Three changes of channel on silica were 0.95 eV off, against 0.57. Six conduction edges by internal photoemission were from 0.4 eV too low to 1.4 eV too high. These figures are from before hydrogen was tethered to the anions in the melt. The channel's gap, which the barrier for electrons subtracts, is unchecked, as are the density, the permittivity and the bonds.", "properties": {}}, "caveats": ["The barriers rest on the dipoles of the film's faces, which the potential and the assumed amount of hydrogen set, and the standard errors leave that out. The potential feels no long-range field, and nothing keeps a film unpolarised. So a stack's barriers are for the film's middle, between faces whose own can differ by 2 eV. An insulator that is grown on a sheet may meet it quite differently, and its screening of the sheet's gap isn't included.", "A stack has a gap if r²SCAN gives it over 0.3 eV at its one k-point. The others are averaged in, and the mean is unsound if they are the majority.", "By our own rule, a cell is partly crystallised if its cations' strongest Bragg peak is over half a perfect crystal's. Glassy ones have 0.15 to 0.4 of it, and some lie between.", "The hybrid's gaps of these glasses can miss those of real films by about 2 eV either way. Silica's is 9.9 eV against a measured 8.9 (Afanas'ev and Stesmans, 2000).", "The quick quench leaves defects in some films, such as molecules of water, or silicon with under four anions."], "this_stack": {"electron_barrier_ev": 1.533, "hole_barrier_ev": 3.037, "r2scan_gap_at_one_k_point_ev": 2.268}, "mean_of_all_stacks": {"electron_barrier_ev": 1.216, "hole_barrier_ev": 3.355, "percent_with_a_gap": 100.0}, "partly_crystallised": false, "strongest_bragg_peak_of_the_cations": 0.288, "closest_pair_across_without_hydrogen": {"atoms": "Se–O", "angstrom": 2.91}, "hydrogens_on_no_anion": 0, "oxygens_with_two_or_more_hydrogens": 0, "quench_ps": 14.1, "structure_from_learned_potential": {"lattice_angstrom": [[11.424, 0.0, 0.0], [-5.712, 9.894, 0.0], [0.0, 0.0, 24.66]], "sites_fractional": [["W", 0.1839, 0.6993, 0.0634], ["Se", 0.8507, 0.3663, 0.9956], ["Se", 0.8493, 0.3653, 0.1307], ["W", 0.3505, 0.0313, 0.0635], ["Se", 0.0169, 0.6992, 0.9961], ["Se", 0.0167, 0.6981, 0.1313], ["W", 0.1841, 0.1995, 0.0633], ["Se", 0.8516, 0.866, 0.9958], ["Se", 0.8494, 0.8656, 0.131], ["W", 0.3506, 0.5353, 0.0622], ["Se", 0.0177, 0.2001, 0.9967], ["Se", 0.0171, 0.1994, 0.1307], ["W", 0.5163, 0.8654, 0.0626], ["Se", 0.1826, 0.5329, 0.9953], ["Se", 0.1842, 0.533, 0.1307], ["W", 0.5183, 0.3673, 0.063], ["Se", 0.1829, 0.0302, 0.9971], ["Se", 0.1844, 0.0332, 0.1311], ["W", 0.6841, 0.6992, 0.063], ["Se", 0.3512, 0.3672, 0.9961], ["Se", 0.351, 0.3694, 0.1287], ["W", 0.8507, 0.032, 0.0631], ["Se", 0.5183, 0.7002, 0.9948], ["Se", 0.517, 0.6996, 0.1302], ["W", 0.6834, 0.1995, 0.0629], ["Se", 0.3497, 0.8655, 0.9954], ["Se", 0.351, 0.8654, 0.1308], ["W", 0.8499, 0.5325, 0.0634], ["Se", 0.5162, 0.1986, 0.9956], ["Se", 0.5172, 0.2001, 0.1302], ["W", 0.0163, 0.8645, 0.0641], ["Se", 0.6847, 0.533, 0.9953], ["Se", 0.6831, 0.5327, 0.1309], ["W", 0.0171, 0.367, 0.0634], ["Se", 0.6845, 0.0327, 0.9954], ["Se", 0.6833, 0.0322, 0.1294], ["O", 0.7985, 0.6662, 0.3346], ["O", 0.403, 0.5994, 0.6317], ["O", 0.6913, 0.2435, 0.8452], ["O", 0.6243, 0.2731, 0.6334], ["O", 0.0621, 0.4239, 0.7609], ["O", 0.0284, 0.175, 0.3614], ["O", 0.2439, 0.2883, 0.4651], ["Zr", 0.2822, 0.4035, 0.6353], ["Al", 0.4423, 0.81, 0.3648], ["O", 0.5917, 0.2715, 0.3581], ["Al", 0.6478, 0.6689, 0.3537], ["O", 0.8937, 0.5193, 0.8186], ["Zr", 0.5133, 0.7226, 0.7819], ["Zr", 0.0361, 0.5058, 0.5555], ["Al", 0.1513, 0.6161, 0.3367], ["O", 0.4538, 0.3814, 0.6408], ["O", 0.3273, 0.6628, 0.3288], ["O", 0.8563, 0.242, 0.6974], ["O", 0.8324, 0.4328, 0.5089], ["O", 0.5148, 0.993, 0.776], ["Al", 0.2222, 0.7029, 0.4621], ["O", 0.2274, 0.9722, 0.577], ["Al", 0.6193, 0.5065, 0.6216], ["O", 0.0435, 0.359, 0.8733], ["O", 0.1991, 0.186, 0.8993], ["O", 0.6826, 0.9083, 0.49], ["Zr", 0.7287, 0.5816, 0.4832], ["O", 0.8175, 0.5037, 0.4066], ["Zr", 0.5158, 0.1736, 0.793], ["O", 0.6832, 0.026, 0.2648], ["O", 0.8799, 0.0144, 0.7155], ["Zr", 0.0404, 0.2471, 0.7326], ["Al", 0.6991, 0.62, 0.7146], ["Al", 0.7857, 0.3645, 0.6792], ["O", 0.4438, 0.9433, 0.5607], ["Zr", 0.3063, 0.8404, 0.7991], ["O", 0.0716, 0.5405, 0.4716], ["O", 0.116, 0.0262, 0.4951], ["Al", 0.6021, 0.9866, 0.5851], ["Zr", 0.9841, 0.7412, 0.3783], ["O", 0.6743, 0.4846, 0.56], ["O", 0.4809, 0.1198, 0.2661], ["O", 0.8238, 0.7737, 0.535], ["O", 0.3972, 0.7842, 0.4367], ["O", 0.581, 0.7802, 0.3712], ["O", 0.6833, 0.6763, 0.4258], ["O", 0.0882, 0.9549, 0.6896], ["Zr", 0.887, 0.1997, 0.6148], ["Al", 0.3427, 0.3688, 0.7746], ["O", 0.1295, 0.4502, 0.3488], ["O", 0.6962, 0.889, 0.8033], ["Al", 0.3364, 0.9976, 0.3068], ["O", 0.9078, 0.0463, 0.5752], ["Zr", 0.0878, 0.1835, 0.5184], ["O", 0.6454, 0.4188, 0.2715], ["O", 0.3811, 0.5088, 0.8201], ["O", 0.3658, 0.1266, 0.6659], ["O", 0.8709, 0.159, 0.7921], ["O", 0.3599, 0.1282, 0.4331], ["O", 0.3941, 0.172, 0.8521], ["O", 0.1489, 0.5662, 0.6308], ["Zr", 0.0323, 0.8407, 0.5245], ["O", 0.0642, 0.933, 0.3767], ["O", 0.25, 0.6582, 0.5356], ["Zr", 0.7619, 0.1115, 0.4602], ["O", 0.0391, 0.3266, 0.5535], ["Al", 0.9769, 0.2959, 0.3596], ["Zr", 0.7879, 0.4603, 0.3234], ["Zr", 0.9125, 0.3582, 0.8224], ["O", 0.726, 0.137, 0.5499], ["Zr", 0.7039, 0.0339, 0.7284], ["O", 0.8611, 0.7251, 0.741], ["O", 0.2545, 0.8249, 0.6724], ["Al", 0.3177, 0.1476, 0.5998], ["Al", 0.4093, 0.4308, 0.4637], ["O", 0.5799, 0.8241, 0.7068], ["O", 0.9392, 0.0739, 0.8825], ["Zr", 0.1466, 0.6051, 0.7084], ["Zr", 0.6472, 0.1226, 0.3208], ["O", 0.1149, 0.7278, 0.7642], ["O", 0.2634, 0.3833, 0.7156], ["O", 0.1518, 0.7109, 0.3941], ["Al", 0.9371, 0.6265, 0.7631], ["O", 0.0449, 0.6966, 0.5727], ["O", 0.5696, 0.5956, 0.7562], ["O", 0.5011, 0.5331, 0.3243], ["O", 0.2962, 0.1193, 0.3276], ["Al", 0.8651, 0.0033, 0.822], ["O", 0.9917, 0.5964, 0.3144], ["Zr", 0.1996, 0.0406, 0.837], ["Al", 0.0818, 0.2279, 0.869], ["O", 0.6774, 0.0518, 0.6483], ["Al", 0.9542, 0.9107, 0.7309], ["Al", 0.5612, 0.7361, 0.645], ["O", 0.5934, 0.1747, 0.4741], ["Al", 0.7753, 0.8948, 0.5471], ["O", 0.212, 0.8385, 0.2846], ["Zr", 0.3664, 0.0371, 0.5004], ["O", 0.3239, 0.6908, 0.7556], ["O", 0.6481, 0.2584, 0.7317], ["O", 0.2962, 0.0106, 0.7666], ["O", 0.2135, 0.8852, 0.8597], ["O", 0.9396, 0.7156, 0.461], ["O", 0.4469, 0.3004, 0.754], ["Al", 0.3258, 0.5012, 0.3527], ["O", 0.1689, 0.2424, 0.8014], ["Al", 0.5331, 0.2491, 0.4252], ["O", 0.2992, 0.3299, 0.3517], ["O", 0.9329, 0.1136, 0.4687], ["Zr", 0.5394, 0.7244, 0.4561], ["O", 0.8947, 0.2995, 0.4222], ["O", 0.6272, 0.8448, 0.5887], ["O", 0.3553, 0.2866, 0.2341], ["Zr", 0.2505, 0.7928, 0.5891], ["Al", 0.244, 0.9702, 0.6952], ["Al", 0.5167, 0.2894, 0.6866], ["O", 0.6859, 0.473, 0.6846], ["O", 0.6881, 0.0561, 0.3874], ["O", 0.5486, 0.3999, 0.4514], ["O", 0.8388, 0.3011, 0.3194], ["Al", 0.9093, 0.449, 0.4456], ["O", 0.3831, 0.541, 0.4213], ["O", 0.2302, 0.2344, 0.5847], ["Zr", 0.4527, 0.3252, 0.3039], ["O", 0.0706, 0.2707, 0.6528], ["O", 0.6712, 0.6694, 0.649], ["O", 0.2132, 0.8432, 0.4916], ["O", 0.4447, 0.9575, 0.3433], ["O", 0.5208, 0.5734, 0.5075], ["Zr", 0.1722, 0.1421, 0.3873], ["O", 0.4485, 0.2015, 0.5509], ["O", 0.9315, 0.5239, 0.7071], ["O", 0.865, 0.3743, 0.6089], ["Zr", 0.6658, 0.294, 0.5547], ["O", 0.4143, 0.7735, 0.8502], ["O", 0.9947, 0.9617, 0.7999], ["H", 0.1376, 0.8208, 0.2615], ["H", 0.4865, 0.1335, 0.2274], ["H", 0.2587, 0.2326, 0.2372], ["H", 0.6804, 0.0066, 0.2268], ["H", 0.4651, 0.8258, 0.8811], ["H", 0.6696, 0.2393, 0.8832], ["H", 0.3029, 0.5017, 0.8382], ["H", 0.2956, 0.2468, 0.8999]]}, "structure_after_r2scan": {"lattice_angstrom": [[11.424, 0.0, 0.0], [-5.712, 9.894, 0.0], [0.0, 0.0, 24.66]], "sites_fractional": [["W", 0.2732, 0.7525, 0.0665], ["Se", 0.9395, 0.4196, 0.9986], ["Se", 0.9391, 0.4197, 0.1346], ["W", 0.4405, 0.0853, 0.0667], ["Se", 0.1062, 0.7523, 0.9987], ["Se", 0.1061, 0.7522, 0.1343], ["W", 0.2744, 0.2533, 0.0665], ["Se", 0.9413, 0.9201, 0.9981], ["Se", 0.9394, 0.9189, 0.1341], ["W", 0.4398, 0.586, 0.0654], ["Se", 0.1059, 0.2547, 0.0002], ["Se", 0.1067, 0.2527, 0.1339], ["W", 0.6066, 0.9196, 0.066], ["Se", 0.2719, 0.586, 0.9983], ["Se", 0.2745, 0.5864, 0.1342], ["W", 0.6068, 0.4202, 0.0655], ["Se", 0.2746, 0.0849, 0.9997], ["Se", 0.2735, 0.086, 0.1343], ["W", 0.7741, 0.7532, 0.0657], ["Se", 0.4393, 0.4188, 0.9976], ["Se", 0.442, 0.4214, 0.1331], ["W", 0.9394, 0.0852, 0.0661], ["Se", 0.6071, 0.7535, 0.9979], ["Se", 0.6066, 0.7522, 0.1334], ["W", 0.7736, 0.2528, 0.0664], ["Se", 0.4395, 0.9189, 0.9984], ["Se", 0.4402, 0.9187, 0.1343], ["W", 0.9392, 0.5857, 0.0664], ["Se", 0.6067, 0.2518, 0.9985], ["Se", 0.6072, 0.2542, 0.1339], ["W", 0.1063, 0.9189, 0.0666], ["Se", 0.7741, 0.5866, 0.998], ["Se", 0.7722, 0.5861, 0.1338], ["W", 0.106, 0.4208, 0.0669], ["Se", 0.7734, 0.0863, 0.9982], ["Se", 0.7736, 0.0859, 0.1336], ["O", 0.7727, 0.6524, 0.3348], ["O", 0.3803, 0.5871, 0.6339], ["O", 0.6757, 0.2334, 0.8441], ["O", 0.6015, 0.2599, 0.6318], ["O", 0.0443, 0.4102, 0.7598], ["O", 0.0008, 0.1602, 0.3578], ["O", 0.2181, 0.2731, 0.4636], ["Zr", 0.2622, 0.3893, 0.6352], ["Al", 0.4174, 0.7979, 0.3644], ["O", 0.5667, 0.2574, 0.3568], ["Al", 0.6215, 0.6558, 0.3531], ["O", 0.877, 0.5067, 0.818], ["Zr", 0.4956, 0.7095, 0.781], ["Zr", 0.0128, 0.491, 0.5542], ["Al", 0.1257, 0.6025, 0.3356], ["O", 0.4346, 0.3703, 0.6403], ["O", 0.3021, 0.6507, 0.3284], ["O", 0.8356, 0.2275, 0.697], ["O", 0.809, 0.4154, 0.508], ["O", 0.4992, 0.9829, 0.7752], ["Al", 0.1972, 0.6887, 0.461], ["O", 0.2026, 0.9541, 0.578], ["Al", 0.5996, 0.494, 0.6199], ["O", 0.0316, 0.3493, 0.8723], ["O", 0.1778, 0.1637, 0.9001], ["O", 0.6607, 0.894, 0.4889], ["Zr", 0.7049, 0.5657, 0.4807], ["O", 0.7891, 0.487, 0.407], ["Zr", 0.5002, 0.1632, 0.7924], ["O", 0.654, 0.0155, 0.2633], ["O", 0.8627, 0.0039, 0.7142], ["Zr", 0.021, 0.2331, 0.7318], ["Al", 0.6828, 0.6088, 0.7129], ["Al", 0.7658, 0.3537, 0.6779], ["O", 0.4195, 0.9276, 0.5593], ["Zr", 0.2896, 0.8279, 0.7989], ["O", 0.0461, 0.527, 0.4702], ["O", 0.1007, 0.0141, 0.4981], ["Al", 0.5784, 0.973, 0.5841], ["Zr", 0.961, 0.7292, 0.3765], ["O", 0.6498, 0.4691, 0.5575], ["O", 0.4518, 0.1094, 0.2651], ["O", 0.7994, 0.7582, 0.5338], ["O", 0.3723, 0.7711, 0.4361], ["O", 0.5559, 0.7678, 0.3706], ["O", 0.6548, 0.6596, 0.4252], ["O", 0.0696, 0.9424, 0.6908], ["Zr", 0.8646, 0.1859, 0.6145], ["Al", 0.3222, 0.3522, 0.7747], ["O", 0.104, 0.4365, 0.3471], ["O", 0.6787, 0.8773, 0.8022], ["Al", 0.3089, 0.9853, 0.3063], ["O", 0.8839, 0.0313, 0.5741], ["Zr", 0.0642, 0.1681, 0.5177], ["O", 0.617, 0.4074, 0.2711], ["O", 0.3615, 0.4957, 0.8181], ["O", 0.3443, 0.1136, 0.665], ["O", 0.8521, 0.147, 0.7916], ["O", 0.3347, 0.112, 0.4311], ["O", 0.3757, 0.1621, 0.8497], ["O", 0.1272, 0.5578, 0.6289], ["Zr", 0.0072, 0.8237, 0.5238], ["O", 0.0404, 0.921, 0.3767], ["O", 0.2251, 0.6431, 0.5338], ["Zr", 0.7401, 0.0961, 0.4594], ["O", 0.0138, 0.3104, 0.552], ["Al", 0.9508, 0.2821, 0.3572], ["Zr", 0.7589, 0.4466, 0.3228], ["Zr", 0.8981, 0.347, 0.8224], ["O", 0.7025, 0.1224, 0.5482], ["Zr", 0.6847, 0.0212, 0.728], ["O", 0.8439, 0.7127, 0.7406], ["O", 0.2348, 0.8116, 0.6717], ["Al", 0.2914, 0.1298, 0.5992], ["Al", 0.3832, 0.4164, 0.462], ["O", 0.5609, 0.8127, 0.7059], ["O", 0.9191, 0.0655, 0.8835], ["Zr", 0.1289, 0.5933, 0.7074], ["Zr", 0.6196, 0.1096, 0.3206], ["O", 0.0977, 0.7142, 0.7639], ["O", 0.2419, 0.3629, 0.7152], ["O", 0.1273, 0.698, 0.3932], ["Al", 0.9197, 0.6141, 0.7628], ["O", 0.0199, 0.6813, 0.5715], ["O", 0.5542, 0.5852, 0.7549], ["O", 0.4748, 0.5217, 0.3231], ["O", 0.2693, 0.1088, 0.3252], ["Al", 0.8453, 0.9926, 0.8234], ["O", 0.9641, 0.5797, 0.3148], ["Zr", 0.1812, 0.0278, 0.8358], ["Al", 0.0659, 0.2153, 0.8704], ["O", 0.6571, 0.0396, 0.6468], ["Al", 0.9345, 0.899, 0.7313], ["Al", 0.5404, 0.7232, 0.6445], ["O", 0.5683, 0.1615, 0.4732], ["Al", 0.7516, 0.8794, 0.5463], ["O", 0.1816, 0.8244, 0.2863], ["Zr", 0.3386, 0.0226, 0.4992], ["O", 0.3064, 0.6789, 0.7543], ["O", 0.6288, 0.2474, 0.7301], ["O", 0.2794, 0.9966, 0.7655], ["O", 0.1973, 0.874, 0.8586], ["O", 0.9145, 0.703, 0.4588], ["O", 0.4291, 0.2884, 0.7528], ["Al", 0.3002, 0.4893, 0.3516], ["O", 0.1508, 0.2271, 0.8022], ["Al", 0.5074, 0.2342, 0.4238], ["O", 0.2752, 0.3189, 0.3523], ["O", 0.9124, 0.0967, 0.4662], ["Zr", 0.5127, 0.7096, 0.456], ["O", 0.8718, 0.2844, 0.421], ["O", 0.604, 0.8311, 0.5877], ["O", 0.314, 0.2907, 0.2347], ["Zr", 0.2268, 0.7773, 0.5884], ["Al", 0.2252, 0.9572, 0.6949], ["Al", 0.4956, 0.276, 0.6854], ["O", 0.6696, 0.4623, 0.6822], ["O", 0.6593, 0.0427, 0.3877], ["O", 0.522, 0.3851, 0.4496], ["O", 0.811, 0.2863, 0.3188], ["Al", 0.884, 0.4328, 0.4444], ["O", 0.3566, 0.5277, 0.4204], ["O", 0.2072, 0.2202, 0.5848], ["Zr", 0.4214, 0.3138, 0.3003], ["O", 0.0501, 0.2619, 0.652], ["O", 0.6512, 0.657, 0.6475], ["O", 0.1871, 0.8278, 0.4907], ["O", 0.4171, 0.9443, 0.3426], ["O", 0.4919, 0.558, 0.5066], ["Zr", 0.145, 0.1302, 0.3851], ["O", 0.4222, 0.1848, 0.5503], ["O", 0.9135, 0.5113, 0.7066], ["O", 0.8426, 0.3598, 0.6084], ["Zr", 0.6404, 0.2776, 0.553], ["O", 0.3987, 0.7621, 0.849], ["O", 0.9744, 0.9503, 0.8003], ["H", 0.1183, 0.8063, 0.2575], ["H", 0.464, 0.1051, 0.2266], ["H", 0.2182, 0.2286, 0.237], ["H", 0.68, 0.9856, 0.2314], ["H", 0.4495, 0.8125, 0.8803], ["H", 0.6558, 0.2399, 0.8818], ["H", 0.2842, 0.489, 0.8371], ["H", 0.2743, 0.2233, 0.9038]]}, "definitions": "The barrier for holes is the channel's valence edge less the insulator's, and that for electrons is the insulator's conduction edge less the channel's. By our own rule, the glass's valence edge passes over one filled level for every 20 anions, which in oxides usually puts it 0.2 to 0.7 eV under the highest, and with nitrogen can put it further. Its conduction edge passes over up to as many empty levels that are spread over fewer than ten atoms.", "run_times": ["r²SCAN and HSE06 on the channel in our DFT code, 2 runs (3 to 12 atoms): 24 to 45 s each on 16 vCPUs (AMD EPYC, Intel Xeon).", "melt, quench and vibrations of the glass with PET-MAD, 6 runs (110 atoms): 1,083 to 4,447 s each on 4 vCPUs (AMD EPYC, Intel Xeon).", "r²SCAN relaxation of the glass in our DFT code, 6 runs (110 atoms): 102 to 348 s each on 16 vCPUs (AMD EPYC, Intel Xeon).", "levels of the glass in our DFT code, once with HSE06 and twice with dielectric-dependent PBE0, 6 runs (110 atoms): 188 to 1,112 s each on 16 vCPUs (AMD EPYC, Intel Xeon).", "melt and quench of the film with PET-MAD, 16 runs (144 atoms): 2,240 to 4,421 s each on 4 vCPUs (AMD EPYC).", "relaxation of the sheet on the film with PET-MAD and D3, 16 runs (180 atoms): 433 to 781 s each on 4 vCPUs (AMD EPYC).", "r²SCAN+rVV10 relaxation of the stack in our DFT code, 16 runs (180 atoms): 71 to 317 s each on 16 vCPUs (AMD EPYC, Intel Xeon)."]}